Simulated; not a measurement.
{"formula": "TlCuMnSe2", "space_group": "I-4m2", "property": "refractive index and optical absorption", "method": {"name": "r²SCAN by independent particles, moved to HSE06's gap, without excitons, local fields, phonons or spin–orbit coupling", "program": "dft", "known_error": "We have no test on magnets, and in our tests on 54 other crystals with direct gaps over 1.2 eV, it missed the refractive index measured below the gap by 3% on average."}, "notes": ["In a magnet one shift for all transitions is crude, and those within an ion's own shell, which colour many such crystals, are missing. If p, d or f levels of Tl form a band edge, spin–orbit coupling mixes them, which can brighten a weak or forbidden transition, though not one that parity forbids, and can shrink the spread between polarisations.", "The onsets share the error of HSE06's gap. In our tests on 44 magnetic insulators of 3d metals, HSE06 missed the measured gap, mostly an edge of absorption, by 0.7 eV on average, and was usually too wide.", "The remaining notes are on the crystal's structure and ground state.", "With spin–orbit coupling a gap in r²SCAN is usually too narrow, so it needn't be nearer the real one than the gap without.", "r²SCAN can choose the wrong magnetic order, or give one to a crystal that really has none."], "caution": "Some of these results are doubtful; see the notes after them.", "structure": {"cell": {"a": 4.048, "c": 13.956}, "sites": [["Tl", "2a", 0, 0, 0], ["Cu", "2c", 0, 0.5, 0.25], ["Mn", "2d", 0, 0.5, 0.75], ["Se", "4e", 0, 0, 0.357]], "relaxed_in": "r²SCAN", "starting_structure": "a calculated one from the Materials Project"}, "values": {"refractive_index_at_long_wavelengths": 2.93, "electronic_permittivity": 8.6, "refractive_index_at_589_nm": 3.54, "refractive_index_at_589_nm_by_polarisation": {"across c": 3.59, "along c": 3.44}, "birefringence_at_long_wavelengths": 0.074, "birefringence_at_589_nm": 0.145, "abbe_number": null, "onset_of_direct_absorption_at_1_per_μm_eV": 2.04, "onset_above_band_gap_eV": 0.17, "onset_of_direct_absorption_at_10_per_μm_eV": 2.4, "direct_absorption_at_589_nm_per_μm": 1.6, "efficiency_of_an_ideal_solar_cell_0.5_μm_thick_by_direct_absorption_percent": 19.8}, "ground_state": {"method": "r²SCAN", "program": "dft", "energy_above_hull_meV_per_atom": 0, "magnetic_order": "antiferromagnetic"}, "notes_on_the_results": {"notes": ["Every transition is moved up by 0.59 eV, which makes the least direct gap 1.97 eV, as in HSE06. The band gap in HSE06 is 1.87 eV, and without phonons nothing is absorbed between the two.", "The transition across r²SCAN's least direct gap is weak: its Kane energy 2|p|²/m is 0.80 eV, as a mean over polarisations (1.2 across c and 0.00 along c). The first transition at that point whose mean Kane energy is 1 eV or more lies 1.80 eV higher.", "Some polarisation reaches 1 per μm at 1.99 eV, and at 2.19 eV all of them do, a spread of 0.19 eV. By axis, it is first reached at 2.02 eV across c and 2.19 eV along c.", "Up to 9 eV, the mean ε₂, smoothed by 0.1 eV, has peaks of 12 at 3.6 eV and 9.0 at 5.6 eV.", "Light of 589 nm lies above the direct gap, so the index there is the real part of a complex one, which we haven't tested and which can change fast with the wavelength. The mean index rises by 0.5125 from 656 to 486 nm, for an Abbe number of 5.0, which doesn't count, since the crystal absorbs at or near those wavelengths.", "Sunlight (AM1.5G) offers 17.7 mA/cm² above the band gap of 1.87 eV, of which a film 500 nm thick on a mirror, with no reflection at its front, absorbs 13.7 by direct transitions. With only the radiative loss of a perfect absorber with that gap, a film's efficiency would be 19.8%.", "The order of its spins splits polarisations that the given structure makes alike, so the spread of the onsets is unsure, and the birefringence may owe something to that order.", "Spin–orbit coupling, which is left out, narrows the band gap by an estimated 0.22 eV, and may move the onsets by as much. The absorption at 589 nm could then be much stronger.", "The remaining notes are on the crystal's structure and ground state.", "Without a U, the gap in r²SCAN of a compound with moments on an open d shell can be several times too narrow."]}, "run_times": {"this_property": ["HSE06 single point with band energies (10 atoms, 36 k-points, bands at 4 k-points, spin-polarised): 40 s on 16 vCPUs (Intel Xeon Platinum 8488C).", "r²SCAN single point with independent-particle optics (10 atoms, 160 k-points, 80-point k-mesh for the optics, 132 bands, k·p interpolation between the k-points, spin-polarised): 3.7 min on 4 vCPUs (Intel Xeon).", "r²SCAN single point with independent-particle optics (10 atoms, 160 k-points, 1 k-point for the optics, 26 empty bands, spin-polarised): 2.8 min on 4 vCPUs (Intel Xeon).", "Together these used 37 vCPU-minutes."]}}